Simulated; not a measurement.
{"formula": "HfTiCuAu", "space_group": "P4mm", "property": "relaxed structure and formation energy", "method": {"name": "r²SCAN", "program": "our DFT code", "known_error": "On alloys and other crystals with few anions or none in our tests, it missed measured formation enthalpies by 0.05 eV per atom and volumes by 1.5% on average. Its competing phases and elements may have used any of our builds. Put on one zero, their energies agreed within 0.13 meV per atom in nine of ten, but about one magnetic run in fifty ended in another state."}, "notes": ["A learned potential took the relaxation's first steps, and DFT finished it. No distortion of lower symmetry was looked for, except any that an order of spins or orbitals brings, so the crystal may be unstable against one.", "The values with spin–orbit coupling rest on a further run, with no atom moved. All the others leave it out. In our tests on six compounds, our DFT code and VASP differed by 0.01 eV per atom on average in the coupling's effect on the formation energy.", "The hull is built from a list of measured and predicted phases of these elements, in the same method. Most of those were relaxed by a learned potential and then loosely by DFT, which in a few left the potential's cell as it was.", "In our tests the cohesive energies of 22 transition metals missed by 0.4 eV per atom on average, and a compound carries its elements' errors in proportion.", "The states at the Fermi level are averaged over about 0.1 eV.", "The formation energy is relative to hcp Hf, ω-Ti (lower in r²SCAN than its usual form), fcc Cu and fcc Au.", "Our list of phases has no other structure of this formula, so none was compared."], "values": {"formation_energy_eV_per_atom": -0.339, "energy_above_hull_meV_per_atom": 42, "cohesive_energy_eV_per_atom": 4.93, "band_gap_eV": 0.0, "states_at_fermi_level_per_eV_per_atom": 0.54, "unenhanced_sommerfeld_coefficient_mJ_per_K2_per_mol_of_atoms": 1.28, "density_g_per_cm3": 12.09, "volume_Å3_per_atom": 16.72, "magnetic_order": "none", "formation_energy_with_spin_orbit_eV_per_atom": -0.36, "band_gap_with_spin_orbit_eV": 0.0, "states_at_fermi_level_with_spin_orbit_per_eV_per_atom": 0.51, "dimensions_of_bonding": 3, "is_polar": true, "nearest_neighbours_Å": {"Cu–Au": 2.74, "Ti–Au": 2.74, "Hf–Cu": 2.76}, "neighbours": {"Hf": "4 Cu at 2.76 Å, 2 Au at 2.91 and 3.24 Å, 4 Ti at 2.94 Å and 4 Hf at 3.30 Å", "Ti": "4 Au at 2.74 Å, 2 Cu at 2.88 and 3.27 Å, 4 Hf at 2.94 Å and 4 Ti at 3.30 Å", "Cu": "4 Au at 2.74 Å, 4 Hf at 2.76 Å and 2 Ti at 2.88 and 3.27 Å", "Au": "4 Cu at 2.74 Å, 4 Ti at 2.74 Å and 2 Hf at 2.91 and 3.24 Å"}, "shortest_distances_of_other_pairs_Å": {"Cu–Cu": 3.3, "Au–Au": 3.3}, "lowest_mixture_of_other_formulas": [{"formula": "HfAu", "space_group": "P4/nmm", "share_of_atoms": 0.333, "formation_energy_eV_per_atom": -0.584, "structure_is_from": "the Materials Project"}, {"formula": "Ti3Au", "space_group": "Pm-3n", "share_of_atoms": 0.333, "formation_energy_eV_per_atom": -0.387, "structure_is_from": "the Materials Project"}, {"formula": "Hf2Cu7", "space_group": "C2/m", "share_of_atoms": 0.284, "formation_energy_eV_per_atom": -0.168, "structure_is_by_analogy": true}, {"formula": "Hf7Cu10", "space_group": "Cmce", "share_of_atoms": 0.049, "formation_energy_eV_per_atom": -0.19, "structure_is_from": "the Materials Project"}], "energy_above_that_mixture_meV_per_atom": 42}, "structure": {"cell": {"a": 3.299, "c": 6.146}, "sites": [["Hf", "1a", 0, 0, 0], ["Ti", "1b", 0.5, 0.5, 0.2922], ["Cu", "1b", 0.5, 0.5, 0.7603], ["Au", "1a", 0, 0, 0.5266]], "relaxed_in": "r²SCAN", "before_relaxation": {"source": "a calculated one from the Alexandria database", "space_group": "P4mm", "cell": {"a": 3.326, "c": 6.18}, "sites": [["Hf", "1a", 0, 0, 0], ["Ti", "1b", 0.5, 0.5, 0.2896], ["Cu", "1b", 0.5, 0.5, 0.7614], ["Au", "1a", 0, 0, 0.5248]]}}, "notes_on_the_results": {"notes": ["No lower state came from starting with parallel or opposed spins."]}, "run_times": {"relaxation_and_ground_state": ["The learned potential PET-MAD, first guess at the structure, which DFT may not use (4 atoms): 10 s on 4 vCPUs (Intel Xeon).", "Our DFT code, r²SCAN single point, 10 runs: from 6 s (4 atoms, 128 k-points, spin-polarised) to 39 s (8 atoms, 243 k-points, spin-polarised, light settings) on 4 vCPUs (Intel Xeon), summing to 3.1 min.", "Our DFT code, r²SCAN relaxation (4 atoms, 512 k-points, 5 steps): 11 s on 4 vCPUs (Intel Xeon).", "Our DFT code, r²SCAN relaxation (4 atoms, 3,150 k-points, 5 steps): 34 s on 16 vCPUs (Intel Xeon).", "Our DFT code, r²SCAN single point with band energies (4 atoms, 648 k-points, bands at 288 k-points): 19 s on 4 vCPUs (Intel Xeon).", "Our DFT code, r²SCAN single point with density of states (4 atoms, 2,250 k-points): 52 s on 4 vCPUs (Intel Xeon).", "Our DFT code, r²SCAN+SOC single point with density of states (4 atoms, 2,250 k-points): 14 s on 16 vCPUs (AMD EPYC).", "Together these used 31 vCPU-minutes."]}}